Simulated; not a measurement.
{"formula": "Zr2WMn3", "space_group": "R-3m", "property": "electric field gradients and quadrupole couplings", "method": {"name": "r²SCAN", "program": "dft", "known_error": "In our tests on 74 crystals, none a known magnet or with a U, 83 quadrupole couplings lay typically 10% from the measured ones, but small ones can be far off, and in four salts with nearly degenerate d orbitals Fe's Mössbauer splittings were mostly 1.6 to 3 times too large."}, "notes": ["The gradients are for atoms at rest. Vzz is the tensor's principal value of largest size. A coupling is the size of eQVzz/h, for the isotope's tabulated quadrupole moment Q (Stone, IAEA, INDC(NDS)-0833, 2021).", "Spin–orbit coupling is left out, which can move the gradients at and beside W. In our tests it moved some heavy elements' by next to nothing, and Bi's in Bi₂Se₃ by over half.", "We haven't compared a gradient at W with measurement, so the known error doesn't cover it.", "The gradients are those of the magnetic state, whose order, uneven filling of the orbitals or slight distortion can give a site a gradient or an asymmetry that the structure's symmetry forbids. Where it makes a site's atoms differ, the largest is given. An NQR line leaves out the hyperfine field of that order, which would split it.", "The remaining notes are on the crystal's structure and ground state.", "r²SCAN can give a metal moments that are too large, or that the real one lacks, and can choose the wrong order."], "caution": "Some of these results are doubtful; see the notes after them.", "values": {"sites": {"Zr": {"Vzz_1e21_V_per_m2": 1.19, "asymmetry": 0.0, "isotope": "91Zr", "quadrupole_coupling_size_MHz": 5.06, "highest_NQR_line_MHz": 1.52}, "W": {"Vzz_1e21_V_per_m2": 6.68, "asymmetry": 0.0}, "Mn": {"Vzz_1e21_V_per_m2": -2.96, "asymmetry": 0.43, "Vzz_axis": "at 61° to its shortest bond (to W)", "isotope": "55Mn", "quadrupole_coupling_size_MHz": 23.6, "highest_NQR_line_MHz": 6.85}}}, "structure": {"cell": {"a": 5.245, "c": 12.122}, "sites": [["Zr", "6c", 0, 0, 0.3752], ["W", "3a", 0, 0, 0], ["Mn", "9d", 0.5, 0, 0.5]], "relaxed_in": "r²SCAN", "starting_structure": "a calculated one from the Alexandria database"}, "ground_state": {"method": "r²SCAN", "program": "dft", "energy_above_hull_meV_per_atom": 84, "magnetic_order": "ferrimagnetic"}, "notes_on_the_results": {"notes": ["By Löwdin's projections, Mn's d orbitals hold 5.82 electrons, and dxy + dx²−y² − (dxz + dyz)/2 − dz² is −0.04, with z along the axis of Vzz. These counts move charge from anions to cations, so they compare only between sites with like neighbours, and to about 0.03 electron. A positive imbalance makes Vzz more positive, but uneven p orbitals, which aren't counted, often outweigh it.", "At Zr and W, a coarser mesh of k-points may change the gradient by up to a quarter, or by 0.04 × 10²¹ V/m² where it is small."]}, "run_times": {"this_property": ["r²SCAN single point with electric field gradients, 2 runs (6 atoms, spin-polarised): 28 s (13×13×13 k-mesh) and 47 s (16×16×16 k-mesh) on 16 vCPUs (AMD EPYC).", "r²SCAN single point (6 atoms, 1,024 k-points, spin-polarised): 47 s on 4 vCPUs (AMD EPYC).", "Together these used 23 vCPU-minutes."]}}